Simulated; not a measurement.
{"formula": "C14H34B18CoOS4", "space_group": "P1", "property": "orbital make-up of the electronic states", "method": {"name": "r²SCAN+rVV10, with Löwdin's projections of the states", "program": "our DFT code", "known_error": "In our tests on 61 crystals, our DFT code and VASP agreed within 0.05 eV on a centre and 1 point on a share nine times in ten, but another choice of orbitals often changes a share by 10 to 60% of itself, and typically moves a centre by 0.1 eV, or by 0.3 for an early metal's d and 0.7 for a metal's p."}, "notes": ["Our DFT code projects the states on free atoms' orbitals, made orthogonal by Löwdin's method, and our own script averages over energy, so counts and shares are approximate.", "A shell's centre is the mean energy of the middle 80% of its filled states, over all its element's atoms, and its marks are the means around their 10% and 90% points. Its count includes its share of the bonds, so a formally empty shell has one too.", "What a shell has below the lowest energy that is counted, as in the 2s bands of N, O and F, is left out, so its count can be short.", "Energies are from the valence-band top, and states are counted down to −12 eV. A shell may have gaps between its marks, so its centre is a mean and needn't be a level. Weight in a distant band can pull a mark far out, and the centre too.", "The shares of the highest filled and the lowest empty state are means over any states that are degenerate with them. Those within 0.3 eV can differ, since a flatter band nearby can outweigh that state.", "The rest of the states lies in shells that aren't named, such as most elements' outer s, or in no orbital, as between the atoms. Most metals' empty p shells aren't projected on, so their neighbours' counts and shares take in part of that weight.", "The remaining notes are on the crystal's structure and ground state.", "r²SCAN+rVV10 can choose the wrong magnetic order, or give one to a crystal that really has none."], "caution": "The crystal's structure or ground state is in some doubt; see the notes after the results.", "structure": {"cell": {"a": 6.908, "b": 9.574, "c": 10.955, "alpha": 73.13, "beta": 84.73, "gamma": 76.43}, "sites": [["Co", "1a", -0.0021, -0.0002, 0.0018], ["H", "1a", 0.0238, 0.2077, 0.2909], ["H", "1a", 0.0646, 0.3073, 0.639], ["H", "1a", 0.1079, 0.6076, 0.6002], ["H", "1a", 0.1464, 0.6942, 0.1027], ["H", "1a", 0.1613, 0.8875, 0.4674], ["H", "1a", 0.1726, 0.1859, 0.0516], ["H", "1a", 0.2357, 0.8285, 0.883], ["H", "1a", 0.2853, 0.9946, 0.6444], ["H", "1a", 0.243, 0.3062, 0.4447], ["H", "1a", 0.2725, 0.1025, 0.847], ["H", "1a", 0.2872, 0.4423, 0.6008], ["H", "1a", 0.3239, 0.6173, 0.5022], ["H", "1a", 0.3778, 0.9238, 0.049], ["H", "1a", 0.4093, 0.7128, 0.2851], ["H", "1a", 0.4261, 0.0308, 0.2408], ["H", "1a", 0.3987, 0.1462, 0.4128], ["H", "1a", 0.4887, 0.2416, 0.5031], ["H", "1a", 0.5141, 0.7645, 0.4895], ["H", "1a", 0.5583, 0.1117, 0.0524], ["H", "1a", 0.6212, 0.8482, 0.5824], ["H", "1a", 0.5762, 0.9821, 0.7461], ["H", "1a", 0.6192, 0.3033, 0.7019], ["H", "1a", 0.677, 0.3899, 0.4876], ["H", "1a", 0.7069, 0.8625, 0.1626], ["H", "1a", 0.7263, 0.5593, 0.384], ["H", "1a", 0.7572, 0.6836, 0.5485], ["H", "1a", 0.7348, 0.9912, 0.3753], ["H", "1a", 0.7516, 0.2036, 0.1143], ["H", "1a", 0.8399, 0.7772, 0.96], ["H", "1a", 0.8542, 0.1128, 0.5342], ["H", "1a", 0.8922, 0.3875, 0.3877], ["H", "1a", 0.9118, 0.3082, 0.8908], ["H", "1a", 0.9803, 0.6775, 0.3715], ["H", "1a", 0.9962, 0.7924, 0.7089], ["B", "1a", 0.0141, 0.7909, 0.3018], ["B", "1a", 0.0023, 0.2024, 0.701], ["B", "1a", 0.0379, 0.0953, 0.262], ["B", "1a", 0.1001, 0.8008, 0.1426], ["B", "1a", 0.1211, 0.911, 0.359], ["B", "1a", 0.1319, 0.0219, 0.6994], ["B", "1a", 0.2617, 0.807, 0.2584], ["B", "1a", 0.2763, 0.9931, 0.2357], ["B", "1a", 0.7257, 0.011, 0.7684], ["B", "1a", 0.7283, 0.0823, 0.903], ["B", "1a", 0.7512, 0.1984, 0.7421], ["B", "1a", 0.8556, 0.9007, 0.1723], ["B", "1a", 0.8729, 0.9712, 0.3043], ["B", "1a", 0.8701, 0.8955, 0.901], ["B", "1a", 0.8743, 0.0912, 0.1472], ["B", "1a", 0.8853, 0.0885, 0.6441], ["B", "1a", 0.9109, 0.1992, 0.8594], ["B", "1a", 0.9623, 0.9037, 0.7419], ["C", "1a", 0.1046, 0.9165, 0.8533], ["C", "1a", 0.1192, 0.0908, 0.1128], ["C", "1a", 0.1275, 0.0867, 0.8305], ["C", "1a", 0.2454, 0.9274, 0.1105], ["C", "1a", 0.2676, 0.5606, 0.5948], ["C", "1a", 0.374, 0.5773, 0.7], ["C", "1a", 0.3968, 0.2568, 0.4227], ["C", "1a", 0.4734, 0.3514, 0.3031], ["C", "1a", 0.4826, 0.5272, 0.9303], ["C", "1a", 0.5046, 0.4785, 0.0617], ["C", "1a", 0.5224, 0.6514, 0.6894], ["C", "1a", 0.6078, 0.7414, 0.5709], ["C", "1a", 0.6211, 0.4264, 0.2906], ["C", "1a", 0.7348, 0.4412, 0.3936], ["O", "1a", 0.5417, 0.1159, 0.965], ["S", "1a", 0.3079, 0.4844, 0.8536], ["S", "1a", 0.3598, 0.3687, 0.1626], ["S", "1a", 0.6277, 0.6387, 0.8311], ["S", "1a", 0.68, 0.523, 0.1365]], "relaxed_in": "r²SCAN+rVV10", "starting_structure": "a measured one from the Crystallography Open Database"}, "values": {"filled_shells": {"Co 3d": {"electrons_per_atom": 7.7, "centre_eV": -2.2, "lower_mark_eV": -5.4, "upper_mark_eV": -0.9}, "H 1s": {"electrons_per_atom": 0.8, "centre_eV": -5.25, "lower_mark_eV": -8.5, "upper_mark_eV": -2.7}, "B 2p": {"electrons_per_atom": 2.2, "centre_eV": -4.44, "lower_mark_eV": -8.6, "upper_mark_eV": -2.2}, "C 2p": {"electrons_per_atom": 2.8, "centre_eV": -6.22, "lower_mark_eV": -9.4, "upper_mark_eV": -3.0}, "O 2p": {"electrons_per_atom": 4.9, "centre_eV": -4.81, "lower_mark_eV": -8.9, "upper_mark_eV": -1.8}, "S 3p": {"electrons_per_atom": 3.7, "centre_eV": -5.01, "lower_mark_eV": -9.0, "upper_mark_eV": -2.3}}, "shares_within_0.3_eV_of_the_valence_band_top_percent": {"S 3p": 57, "C 2p": 36, "H 1s": 3, "B 2p": 1, "the rest": 2}, "shares_within_0.3_eV_of_the_conduction_band_bottom_percent": {"S 3p": 57, "C 2p": 36, "H 1s": 3, "B 2p": 1, "the rest": 3}, "shares_of_the_highest_filled_state_percent": {"S 3p": 58, "C 2p": 37, "H 1s": 2, "B 2p": 1, "the rest": 2}, "shares_of_the_lowest_empty_state_percent": {"S 3p": 58, "C 2p": 36, "H 1s": 3, "the rest": 3}, "other_spins_edge_below_the_valence_band_top_eV": 0.87, "other_spins_edge_above_the_conduction_band_bottom_eV": 1.57, "top_and_bottom_have_opposite_spins": true}, "ground_state": {"method": "r²SCAN+rVV10", "program": "our DFT code", "energy_above_hull_meV_per_atom": 202, "magnetic_order": "ferromagnetic", "kind_of_order_is_decided_in_this_method": false}, "notes_on_the_results": {"notes": ["The remaining notes are on the crystal's structure and ground state.", "Its volume ends 6% smaller than in the measured structure from which it began. The calculation leaves out thermal and zero-point expansion.", "In r²SCAN+rVV10, a gap as narrow as this crystal's is often half the real one, or less."]}, "run_times": {"this_property": ["Our DFT code, r²SCAN+rVV10 single point with density of states (72 atoms, 60 k-points, 378-point k-mesh for the density of states, spin-polarised): 34 min on 16 vCPUs (Intel Xeon)."]}}